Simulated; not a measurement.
{"formula": "RbCdAs", "space_group": "P6_3/mmc", "property": "relaxed structure and formation energy", "method": {"name": "r²SCAN+rVV10", "program": "dft"}, "notes": ["A learned potential took the relaxation's first steps, and DFT finished it. No distortion of lower symmetry was looked for, except any that an order of spins or orbitals brings, so the crystal may be unstable against one.", "The hull is built from a list of measured and predicted phases of these elements, in the same method. Most of those were relaxed by a learned potential and then loosely by DFT, which in a few left the potential's cell as it was.", "The formation energy is relative to bcc Rb, hcp Cd and grey As."], "caution": "Some of these results are doubtful; see the notes after them.", "values": {"formation_energy_eV_per_atom": -0.513, "energy_above_hull_meV_per_atom": 29, "cohesive_energy_eV_per_atom": 2.25, "band_gap_eV": 0.18, "gap_is_direct": true, "least_direct_gap_eV": 0.18, "density_g_per_cm3": 4.8, "volume_Å3_per_atom": 31.45, "magnetic_order": "none", "dimensions_of_bonding": 3, "is_polar": false, "nearest_neighbours_Å": {"Cd–As": 2.62, "Rb–Cd": 3.72}, "neighbours": {"Rb": "6 Cd at 3.72 Å, 6 As at 3.72 Å and 6 Rb at 4.54 Å [RbAs₆ octahedron, angles 75 to 105°]", "Cd": "3 As at 2.62 Å and 6 Rb at 3.72 Å [CdAs₃ trigonal plane]", "As": "3 Cd at 2.62 Å and 6 Rb at 3.72 Å"}, "lowest_mixture_of_other_formulas": [{"formula": "Rb2Cd5As4", "space_group": "Cmcm", "share_of_atoms": 0.611, "formation_energy_eV_per_atom": -0.402, "structure_is_from": "the Materials Project"}, {"formula": "Rb4CdAs2", "space_group": "R-3m", "share_of_atoms": 0.389, "formation_energy_eV_per_atom": -0.515, "structure_is_by_analogy": true}], "energy_above_that_mixture_meV_per_atom": -67}, "structure": {"cell": {"a": 4.541, "c": 10.568}, "sites": [["Rb", "2a", 0, 0, 0], ["Cd", "2c", "1/3", "2/3", 0.25], ["As", "2d", "1/3", "2/3", 0.75]], "relaxed_in": "r²SCAN+rVV10", "before_relaxation": {"source": "a calculated one from the Alexandria database", "space_group": "P6_3/mmc", "cell": {"a": 4.612, "c": 10.957}, "sites": [["Rb", "2a", 0, 0, 0], ["Cd", "2c", "1/3", "2/3", 0.25], ["As", "2d", "1/3", "2/3", 0.75]]}}, "notes_on_the_results": {"notes": ["With a gap as narrow as this crystal's, r²SCAN+rVV10 can put the wrong valley lowest, as it does in Ge.", "Through its 3 As, Cd shares corners with 6 Cd (Cd–As–Cd 120°). That count leaves out Rb.", "The crystal lies 29 meV per atom above another structure of this formula, one built by analogy with a form of KCdAs, in space group P4/nmm. That structure has a formation energy of −0.542 eV per atom and 29.0 Å³ per atom, and is listed with 6 atoms in its primitive cell. On its own mesh of k-points, that structure's gap is 0.6 eV in r²SCAN+rVV10 (a full calculation, which looks between those k-points, may find it up to 1 eV narrower, or closed).", "No moments survive from a start with parallel spins.", "The band gap is direct, at Γ.", "In r²SCAN+rVV10, a gap as narrow as this crystal's is often half the real one, or less."], "on_the_method": {"known_error": "On compounds with a large volume per atom in our tests, it missed measured formation enthalpies by 0.06 eV per atom and volumes by 1.7% on average. Its competing phases and elements may have used any of our builds. Put on one zero, their energies agreed within 0.13 meV per atom in nine of ten, but about one magnetic run in fifty ended in another state."}}, "run_times": {"relaxation_and_ground_state": ["The learned potential PET-MAD, first guess at the structure, which DFT may not use (6 atoms): 14 s on 4 vCPUs (Intel Xeon).", "r²SCAN+rVV10 single point, 4 runs (6 atoms): from 7 s (108 k-points, light settings) to 12 s (108 k-points, spin-polarised, light settings) on 4 vCPUs (Intel Xeon), summing to 38 s.", "r²SCAN+rVV10 relaxation (6 atoms, 147 k-points, 4 steps): 14 s on 4 vCPUs (Intel Xeon).", "r²SCAN+rVV10 single point with band energies, 2 runs (6 atoms, 147 k-points): 7 s (bands at 3 k-points) and 16 s (bands at 71 k-points) on 4 vCPUs (Intel Xeon).", "Together these used 5.9 vCPU-minutes."]}}